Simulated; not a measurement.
{"formula": "VPd9Bi2", "space_group": "P4/mmm", "property": "orbital make-up of the electronic states", "method": {"name": "r²SCAN, with Löwdin's projections of the states", "program": "our DFT code", "known_error": "In our tests on 61 crystals, our DFT code and VASP agreed within 0.05 eV on a centre and 1 point on a share nine times in ten, but another choice of orbitals often changes a share by 10 to 60% of itself, and typically moves a centre by 0.1 eV, or by 0.3 for an early metal's d and 0.7 for a metal's p."}, "notes": ["Our DFT code projects the states on free atoms' orbitals, made orthogonal by Löwdin's method, and our own script averages over energy, so counts and shares are approximate.", "A shell's centre is the mean energy of the middle 80% of its filled states, over all its element's atoms, and its marks are the means around their 10% and 90% points. Its count includes its share of the bonds, so a formally empty shell has one too.", "Energies are from the Fermi level, and states are counted down to −12 eV, or −17 for V 3d, Bi 6s and Bi 6p. A shell may have gaps between its marks, so its centre is a mean and needn't be a level. Weight in a distant band can pull a mark far out, and the centre too.", "Densities of states are of both spins, and are converged to about 5%, except beside narrow peaks and in dips. Those at the Fermi level are averaged over about 0.1 eV, so beside a steep edge they take in its tail.", "The rest of the states lies in shells that aren't named, such as most elements' outer s, or in no orbital, as between the atoms. Most metals' empty p shells aren't projected on, so their neighbours' counts and shares take in part of that weight.", "These states are calculated without spin–orbit coupling, which would split Bi 6p.", "The remaining notes are on the crystal's structure and ground state.", "r²SCAN can give a metal moments that are too large, or that the real one lacks, and can choose the wrong order."], "structure": {"cell": {"a": 4.031, "c": 12.088}, "sites": [["V", "1a", 0, 0, 0], ["Pd", "1c", 0.5, 0.5, 0], ["Pd", "2e", 0, 0.5, 0.5], ["Pd", "2h", 0.5, 0.5, 0.3289], ["Pd", "4i", 0, 0.5, 0.1526], ["Bi", "2g", 0, 0, 0.3257]], "relaxed_in": "r²SCAN", "starting_structure": "a calculated one from the Alexandria database"}, "values": {"filled_shells": {"V 3d": {"electrons_per_atom": 3.6, "centre_eV": -1.89, "lower_mark_eV": -4.5, "upper_mark_eV": -0.2}, "Pd 4d": {"electrons_per_atom": 9.3, "centre_eV": -2.97, "lower_mark_eV": -4.8, "upper_mark_eV": -1.2}, "Bi 6s": {"electrons_per_atom": 1.7, "centre_eV": -11.47, "lower_mark_eV": -12.8, "upper_mark_eV": -2.7}, "Bi 6p": {"electrons_per_atom": 3.0, "centre_eV": -4.68, "lower_mark_eV": -6.3, "upper_mark_eV": -1.2}}, "states_at_the_fermi_level_per_eV_per_atom": 0.67, "mean_states_per_eV_per_atom_in_ranges_from_the_fermi_level": {"−1.5 to 0 eV": 0.81, "−0.3 to 0 eV": 0.48, "0 to 0.3 eV": 0.67, "0 to 1.5 eV": 0.56}, "shares_at_the_fermi_level_percent": {"Pd 4d": 46, "V 3d": 25, "Bi 6p": 20, "Bi 6s": 1, "the rest": 8}, "states_at_the_fermi_level_per_eV_per_atom_of_its_element": {"V 3d": 2.03, "Pd 4d": 0.42, "Bi 6s": 0.038, "Bi 6p": 0.8}}, "ground_state": {"method": "r²SCAN", "program": "our DFT code", "energy_above_hull_meV_per_atom": 18, "magnetic_order": "antiferromagnetic"}, "notes_on_the_results": {"notes": ["Within 1.5 eV of the Fermi level the density of states, per eV and atom and averaged over about 0.1 eV, is highest (1.35) at the lower end of that range. Within 1.5 eV of the Fermi level it is lowest (0.37) at −0.25 eV."]}, "run_times": {"this_property": ["Our DFT code, r²SCAN single point with density of states (24 atoms, 7×7×7 k-mesh, 12×12×12 k-mesh for the density of states, spin-polarised): 4.2 min on 16 vCPUs (AMD EPYC)."]}}